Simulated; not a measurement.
{"series": "Reduction of V(V) with only water's ligands, at a net charge of q, to V(IV), with a proton for each electron", "what_changes": "the net charge q, by protons", "about": "These values are gathered from the members' own records, and the series may have further members that aren't given here. A pair of members is compared in the methods that have both. The methods disagree on it if two put it in opposite orders, each by more than any stated margin, and it's otherwise too close to tell if one is within that margin. Signs are counted likewise. A percentage is null where the mean size is within the margin. Agreement between methods doesn't show that they're right.", "quantities": [{"quantity": "standard potential against the hydrogen electrode, in V, with 12 outer waters", "methods_and_checks": ["Single points in def2-TZVPD and SMD water, with any CCSD(T) in a local approximation (DLPNO) and near its basis limit, on B3LYP-D4's structures and vibrations of the lowest forms that a learned potential proposed, at 25 °C. Any CCSD(T) has ωB97M-V's outer waters. All methods share their arrangements, which scatter by about 6 kJ/mol a solute, so small differences between members may be chance. Against 76 potentials that were measured, or follow from measured constants, ωB97M-V's values with 12 outer waters were 0.20 V off on average (34% of their mean size), with a mean error of +0.12. The other methods' average misses were: PBE0-D3(BJ) 0.19, r²SCAN-D4 0.31, CCSD(T) 0.08 (on 12). Between like-charged cases that differ only in the ion or the ligand, the 104 changes were off by 35% of their measured mean size, and 96% of the 83 of 0.2 V or more had the right sign. Within one oxidation state, the 46 changes were off by 14% of their measured mean size, and 100% of the 35 of 0.2 V or more had the right sign. The check of ωB97M-V, whose marks were 0.3 V, 50% and 85%, was passed."], "members": [{"member": "q = +2", "note": "[VO(OH)(H₂O)₄]²⁺ + H⁺ + e⁻ ⇌ [VO(H₂O)₅]²⁺. Its record lists a doubt.", "ωB97M-V": 1.53, "PBE0-D3(BJ)": 1.34, "r²SCAN-D4": 0.69}, {"member": "q = +1", "note": "[VO₂(H₂O)₄]⁺ + H⁺ + e⁻ ⇌ [VO(OH)(H₂O)₄]⁺.", "ωB97M-V": 1.14, "PBE0-D3(BJ)": 0.99, "r²SCAN-D4": 0.42}, {"member": "q = 0", "note": "[VO(OH)₃] + H₂O + H⁺ + e⁻ ⇌ [VO(OH)₂(H₂O)₂].", "ωB97M-V": 0.92, "PBE0-D3(BJ)": 0.68, "r²SCAN-D4": 0.14}, {"member": "q = −1", "note": "[VO₂(OH)₂]⁻ + H₂O + H⁺ + e⁻ ⇌ [VO(OH)₃(H₂O)]⁻.", "ωB97M-V": 0.64, "PBE0-D3(BJ)": 0.4, "r²SCAN-D4": -0.06}], "agreement": {"margin": 0.05, "all methods": {"on_each_member's_sign": {"agree": 3, "disagree": 1}, "on_each_pair's_order": {"agree": 6, "disagree": 0}}, "PBE0-D3(BJ) against ωB97M-V": {"on_each_member's_sign": {"agree": 4, "disagree": 0}, "on_each_pair's_order": {"agree": 6, "disagree": 0}, "mean_difference": -0.205, "mean_absolute_difference_as_percent_of_the_mean_size": 19.4, "mean_absolute_difference_in_changes_between_members_as_percent_of_their_mean_size": 11.1}, "r²SCAN-D4 against ωB97M-V": {"on_each_member's_sign": {"agree": 3, "disagree": 1}, "on_each_pair's_order": {"agree": 6, "disagree": 0}, "mean_difference": -0.76, "mean_absolute_difference_as_percent_of_the_mean_size": 71.9, "mean_absolute_difference_in_changes_between_members_as_percent_of_their_mean_size": 16.6}}}, {"quantity": "standard potential against the hydrogen electrode, in V, with no outer waters", "methods_and_checks": ["Single points in def2-TZVPD and SMD water, with any CCSD(T) in a local approximation (DLPNO) and near its basis limit, on B3LYP-D4's structures and vibrations of the lowest forms that a learned potential proposed, at 25 °C. Each species' form was chosen by ωB97M-V, allowing for outer waters, and so needn't be its lowest without them, or in another method. Against 76 potentials that were measured, or follow from measured constants, ωB97M-V's values with no outer waters were 0.47 V off on average (83% of their mean size), with a mean error of +0.43. The other methods' average misses were: PBE0-D3(BJ) 0.36, r²SCAN-D4 0.27, LC-ωPBE-D3(BJ) 0.44, CCSD(T) 0.29 (on 12). Between like-charged cases that differ only in the ion or the ligand, the 104 changes were off by 29% of their measured mean size, and 99% of the 83 of 0.2 V or more had the right sign. Within one oxidation state, the 46 changes were off by 18% of their measured mean size, and 100% of the 35 of 0.2 V or more had the right sign. The check of ωB97M-V, whose marks were 0.3 V, 50% and 85%, was missed."], "members": [{"member": "q = +2", "note": "[VO(OH)(H₂O)₄]²⁺ + H⁺ + e⁻ ⇌ [VO(H₂O)₅]²⁺. Its record lists a doubt.", "ωB97M-V": 1.84, "PBE0-D3(BJ)": 1.67, "r²SCAN-D4": 1.06, "LC-ωPBE-D3(BJ)": 1.84}, {"member": "q = +1", "note": "[VO₂(H₂O)₄]⁺ + H⁺ + e⁻ ⇌ [VO(OH)(H₂O)₄]⁺.", "ωB97M-V": 1.19, "PBE0-D3(BJ)": 1.06, "r²SCAN-D4": 0.52, "LC-ωPBE-D3(BJ)": 1.17}, {"member": "q = 0", "note": "[VO(OH)₃] + H₂O + H⁺ + e⁻ ⇌ [VO(OH)₂(H₂O)₂].", "ωB97M-V": 0.53, "PBE0-D3(BJ)": 0.32, "r²SCAN-D4": -0.16, "LC-ωPBE-D3(BJ)": 0.48}, {"member": "q = −1", "note": "[VO₂(OH)₂]⁻ + H₂O + H⁺ + e⁻ ⇌ [VO(OH)₃(H₂O)]⁻.", "ωB97M-V": 0.3, "PBE0-D3(BJ)": 0.1, "r²SCAN-D4": -0.36, "LC-ωPBE-D3(BJ)": 0.24}], "agreement": {"margin": 0.05, "all methods": {"on_each_member's_sign": {"agree": 2, "disagree": 2}, "on_each_pair's_order": {"agree": 6, "disagree": 0}}, "PBE0-D3(BJ) against ωB97M-V": {"on_each_member's_sign": {"agree": 4, "disagree": 0}, "on_each_pair's_order": {"agree": 6, "disagree": 0}, "mean_difference": -0.178, "mean_absolute_difference_as_percent_of_the_mean_size": 18.4, "mean_absolute_difference_in_changes_between_members_as_percent_of_their_mean_size": 5.1}, "r²SCAN-D4 against ωB97M-V": {"on_each_member's_sign": {"agree": 2, "disagree": 2}, "on_each_pair's_order": {"agree": 6, "disagree": 0}, "mean_difference": -0.7, "mean_absolute_difference_as_percent_of_the_mean_size": 72.5, "mean_absolute_difference_in_changes_between_members_as_percent_of_their_mean_size": 7.2}, "LC-ωPBE-D3(BJ) against ωB97M-V": {"on_each_member's_sign": {"agree": 4, "disagree": 0}, "on_each_pair's_order": {"agree": 6, "disagree": 0}, "mean_difference": -0.0325, "mean_absolute_difference_as_percent_of_the_mean_size": 3.4, "mean_absolute_difference_in_changes_between_members_as_percent_of_their_mean_size": 4.0}}}]}